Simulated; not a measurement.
{"capacitor": "A film of wurtzite ZnO (0001), 8 cation planes thick, at the polar bulk's lattice, between Si-ended CoSi₂(111) electrodes", "model": "It's a periodic stack at 0 K, which starts as one domain with abrupt, coherent interfaces, though the search may move their outermost anions. One slab of the electrode joins the film's top to the next image's bottom, which shorts the capacitor. The cell's area is 36.1 Å², each plane has 4 of the film's cations, and the electrodes are strained onto it. Unless a change is named, the film starts stoichiometric, in whole bilayers. Polarisation is counted from the flat, layered form's, so it points to the metal-polar face.", "method": "Plane-wave PAW DFT in VASP 6.6.1 at 520 eV, with 4 irreducible k-points, Gaussian smearing of 0.15 eV and no spin. For each face the learned potential PET-MAD proposed structures, from a basin-hopping search of the registry and the outermost atoms' places, at one orientation of the electrode. Where it found several low ones, they were ranked by three DFT steps each, in a film of 6 cation planes whose middle was held as in the bulk. The whole stack's atoms and its third cell vector were then relaxed in r²SCAN+rVV10, with PET-MAD proposing the steps. Every other method is a single point on that structure. A barrier is the distance from the Fermi level to the film's band edge, extrapolated to its outermost cations along the straight line of the electrostatic potential at its middle's atoms, whose slope is the field. In a polar (001) fluorite that line is fitted with a tail from each face, which falls to 31% a plane, so its field is the one that the middle would have without the faces' distortions. r²SCAN+rVV10's edges are those of a crystal that repeats the film's middle, on a Γ-centred mesh and without spin–orbit coupling. Each other method's edges are those, moved by its difference from r²SCAN+rVV10 in the bulk. r²SCAN+rVV10, PBEsol, LDA and RPBE, whose gaps are too small, are each self-consistent in the whole stack. The values with HSE06's edges keep r²SCAN+rVV10's potential and Fermi level in the stack. The polarisation is the Berry phase of the crystal that repeats the middle, and the displacement field adds the electrons' response to the film's field, by PBEsol's optical permittivity. A layer's offset is null where it lacks a fifth or more of the bulk's anions. A contact is a pair within 1.2 times the sum of its covalent radii, and isn't a bond where anions lie between two metals.", "known_errors": "These ideal interfaces miss our marks against measured ones, which are rough, oxidised and full of defects. Our 52 barriers with HSE06's edges are a mean of 0.6 eV (28%) off, counting three that we couldn't calculate as wholly wrong, and their changes between electrodes 0.47 eV (94%), with 71% of signs right. In GaN the Fermi level always came out too near the valence band, by up to 1.2 eV. In our own tests, HSE06 in the whole stack differed from its edges alone by a mean of 0.15 eV, and by up to 0.7 (25%). An electrode twice as thick moved two stacks' barriers by up to 0.07 eV (3%), and Quantum ESPRESSO matched VASP's PBEsol barriers to a mean of 0.01 eV (under 1%). The barriers' changes on switching also miss our mark. Eight are a mean of 0.7 eV (130%) from measured ones, which is worse than guessing no change. SrRuO₃'s screening length on BaTiO₃ is 2.1 and 3.4 times two measured ones. An electrode twice as thick moved two stacks' changes by 0.05 eV (14 and 10%). Faces of nearly the same energy can have very different barriers, and the search can miss a lower one. Between HfO₂, Hf₀.₅Zr₀.₅O₂ and ZrO₂ on one electrode, beyond the usual shift between those films, 30% of the barriers differed by over 0.25 eV (14% of their mean), and the worst by 2.5 eV, which can reverse the change on switching. So such a difference may come from the face that was found, and not from the film or electrode.", "numerical_checks": "The relaxation took 6 DFT points, and left a largest force of 0.027 eV/Å. A single point with spin ended with no moment over 0.05 µB. A finer k-mesh moves PBEsol's barriers by up to 0.067 eV (9.4% of its gap), and the voltage across the film from 0.823 to 0.887 V (by 8%).", "doubts": ["Some of these results are doubtful; see the notes after them."], "the_film's_bulk": {"lattice": "stress-free", "atoms_in_its_cell": 4, "that_cell's_r²SCAN+rVV10_edges_A": [3.227, 3.227, 5.199], "angles_deg": [90.0, 90.0, 120.0], "gaps_eV": {"r²SCAN+rVV10": 1.19, "PBEsol": 0.71, "LDA": 0.76, "RPBE": 0.91, "HSE06": 2.55}, "the_polar_phase's_r²SCAN+rVV10_polarisation_across_the_film_uC_per_cm2": 85.2, "its_PBEsol_optical_permittivity": 4.97}, "the_electrodes": {"crystal": "fluorite-type CoSi₂", "face": "Si-ended CoSi₂(111)", "r²SCAN+rVV10_bulk_a_b_c_A": [5.307, 5.307, 5.307], "principal_strains_to_fit_the_film_percent": [-0.7, -0.7], "atomic_planes": 9, "atoms_in_its_first_plane": {"Si": 3}}, "on_switching": {"about": "The downward state is the upward one inverted. Each polarity has its own lowest interfaces, so these include any change in their bonding or registry, which a real electrode may not follow. The effective screening length is ε₀ times the barrier's change over the displacement field's, and is negative where that bonding outweighs the imperfect screening.", "either_electrode": {"electron_barrier_with_the_polarisation_pointing_away_less_towards_it_eV": {"r²SCAN+rVV10": -0.91, "PBEsol": -0.82, "LDA": -0.82, "RPBE": -0.85, "the_methods_agree_in_sign": "yes", "PBEsol_on_a_finer_k-mesh": -0.89}, "r²SCAN+rVV10_effective_screening_length_A": -0.045}}, "polarised_upwards": {"outcome": "It stays polar, with 103% of the bulk's polarisation across its middle.", "between_the_outermost_cation_planes_A": 18.31, "barriers_at_the_bottom_and_top_eV": {"HSE06's edges on r²SCAN+rVV10's line-up": {"for_electrons": [-0.66, 0.25], "for_holes": [3.2, 2.29]}, "r²SCAN+rVV10": {"for_electrons": [-1.1, -0.19], "for_holes": [2.28, 1.37]}, "PBEsol": {"for_electrons": [-1.18, -0.36], "for_holes": [1.88, 1.06]}, "LDA": {"for_electrons": [-1.17, -0.35], "for_holes": [1.92, 1.1]}, "RPBE": {"for_electrons": [-1.12, -0.27], "for_holes": [2.03, 1.18]}, "PBEsol_on_a_finer_k-mesh": {"for_electrons": [-1.18, -0.29], "for_holes": [1.88, 1.0]}}, "upward_field_in_the_film_MV_per_cm": {"r²SCAN+rVV10": 5.0, "PBEsol": 4.5, "LDA": 4.5, "RPBE": 4.7}, "r²SCAN+rVV10_in_the_middle": {"upward_polarisation_of_its_structure_at_no_field_uC_per_cm2": 87.7, "upward_displacement_field_uC_per_cm2": 89.9, "strain_across_the_film_percent": 0.3}, "r²SCAN+rVV10_cation_planes_from_the_bottom": {"height_A": [0.0, 2.61, 5.23, 7.83, 10.43, 13.04, 15.65, 18.31], "cations'_offset_above_their_layer's_anions_A": [0.69, 0.68, 0.66, 0.65, 0.64, 0.64, 0.64, 0.7], "that_offset_in_the_bulk_A": [0.63, 0.63, 0.63, 0.63, 0.63, 0.63, 0.63, 0.63], "states_at_the_Fermi_level_per_eV_and_cation": [0.013, 0.0076, 0.0063, 0.0054, 0.0042, 0.003, 0.0033, 0.027], "cations'_mean_Bader_charge_e": [1.24, 1.24, 1.26, 1.26, 1.26, 1.26, 1.26, 1.06]}, "r²SCAN+rVV10_interfaces": {"bottom": {"outermost_cations_to_the_electrode's_first_plane_A": 2.42, "that_plane's_buckling_A": 0.02, "outermost_non-metals'_heights_beyond_those_cations_A": {"O": [0.53, 0.73, 0.73, 0.75]}, "contacts_from_the_film_to_the_electrode": [{"pair": "O–Si", "per_nm2": 8.3, "shortest_and_mean_A": [1.77, 1.77]}, {"pair": "O–Co", "per_nm2": 2.8, "shortest_and_mean_A": [2.06, 2.06]}], "Bader_charge_of_the_electrode's_nearer_half_e_per_nm2": 5.62, "outermost_non-metals'_mean_Bader_charges_e": {"O": -1.38}, "search": "PET-MAD relaxed 192 structures, and DFT tried 4. In J/m² over the chosen one they had 0.00, 0.13, 0.13, 0.15 in r²SCAN+rVV10, roughly, and 0.00, 0.12, 0.13, 0.14 on PET-MAD."}, "top": {"outermost_cations_to_the_electrode's_first_plane_A": 2.12, "that_plane's_buckling_A": 0.08, "outermost_non-metals'_heights_beyond_those_cations_A": {"O": [-0.74, -0.72, -0.71, -0.65]}, "contacts_from_the_film_to_the_electrode": [{"pair": "Zn–Si", "per_nm2": 19.4, "shortest_and_mean_A": [2.47, 2.69]}, {"pair": "Zn–Co", "per_nm2": 8.3, "shortest_and_mean_A": [2.69, 2.69]}], "Bader_charge_of_the_electrode's_nearer_half_e_per_nm2": -1.45, "outermost_non-metals'_mean_Bader_charges_e": {"O": -1.25}, "search": "PET-MAD relaxed 192 structures, and DFT tried 4. In J/m² over the chosen one they had 0.13, 0.00, 0.17, 0.03 in r²SCAN+rVV10, roughly, and -0.07, 0.00, 0.02, 0.03 on PET-MAD."}}, "r²SCAN+rVV10_structure": {"formula": "Zn32O32Si18Co9", "cell_A": [[6.455, 0.0, 0.0], [-3.227, 5.59, 0.0], [-1.314, -1.469, 30.102]], "only_these_atoms_are_printed": "those from 0.7 Å inside the outermost cations' planes to 3.7 Å outside", "atoms_x_y_z_A": "Si 1.30 1.65 -3.66; Si 4.36 3.40 -3.63; Co 0.13 3.50 -3.43; Co 3.36 5.35 -3.42; Co 3.33 1.65 -2.59; Si 2.14 3.75 -2.44; Si -1.03 5.19 -2.42; Si -0.76 1.60 -2.42; O 1.85 4.21 -0.75; O -1.33 4.74 -0.73; O -0.23 1.67 -0.73; O 3.31 1.71 -0.53; Zn 3.34 5.39 -0.08; Zn 1.56 2.37 0.02; Zn 4.79 2.85 0.03; Zn 0.38 5.45 0.03; O -1.52 2.64 17.66; Zn 1.70 0.79 18.02; Zn 0.19 3.44 18.40; Zn 4.78 0.76 18.42; Zn 3.39 3.71 18.42; Si 4.94 2.61 20.40; Si 1.71 4.47 20.41; Si 1.72 0.72 20.48; Co 0.64 2.61 20.91; Co 3.91 0.76 20.97; Co 3.85 4.44 20.98; Si -0.41 4.48 21.74; Si -0.40 0.75 21.82; Si 2.79 2.59 21.83"}}, "notes_on_the_results": {"doubts": ["In this stack, the bottom electrode's plane 3, counted from the film, slid over the next by 0.6 Å, out of its crystal's stacking.", "In this stack, in r²SCAN+rVV10 a band edge at a face is past the Fermi level, so carriers have spilled into the film. "]}, "run_times": ["r²SCAN+rVV10 relaxation of the film's bulk crystal in VASP (4 atoms): 208 s on 32 vCPUs (AMD EPYC).", "r²SCAN+rVV10, PBEsol, LDA, RPBE, TASK band edges of the film's bulk crystal in VASP (4 atoms): 60 s on 32 vCPUs (AMD EPYC).", "HSE06 band edges of the film's bulk crystal in VASP (4 atoms): 144 s on 32 vCPUs (AMD EPYC).", "r²SCAN+rVV10 Berry phases and PBEsol optical permittivity of the film's bulk crystal in VASP (4 atoms): 251 s on 32 vCPUs (AMD EPYC).", "r²SCAN+rVV10 relaxation of an electrode's bulk crystal in VASP (12 atoms): 708 s on 16 vCPUs (AMD EPYC).", "search for an interface's structure with the learned potential PET-MAD, 2 runs (59 atoms): 341 to 353 s each on 32 vCPUs (AMD EPYC).", "first relaxation of a capacitor with the learned potential PET-MAD, 8 runs (75 to 91 atoms): 13 to 22 s each on 8 vCPUs (AMD EPYC, Intel Xeon).", "r²SCAN+rVV10 relaxation of a capacitor in VASP, with steps from PET-MAD, 8 runs (75 to 91 atoms): 1,479 to 4,623 s each on 32 vCPUs (AMD EPYC, Intel Xeon).", "r²SCAN+rVV10 single point of a capacitor in VASP, with Bader charges by critic2 (91 atoms): 576 s on 32 vCPUs (AMD EPYC).", "PBEsol, LDA, RPBE single points of a capacitor in VASP (91 atoms): 950 s on 32 vCPUs (AMD EPYC).", "PBEsol single point of a capacitor in VASP (91 atoms): 727 s on 32 vCPUs (AMD EPYC).", "r²SCAN+rVV10 single point of a capacitor with spin in VASP (91 atoms): 1,536 s on 32 vCPUs (AMD EPYC).", "r²SCAN+rVV10 band edges and Berry phase of a crystal that repeats the film's middle in VASP (4 atoms): 32 s on 32 vCPUs (Intel Xeon)."]}